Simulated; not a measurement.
{"formula": "SrLa2InO", "space_group": "P4/mmm", "property": "relaxed structure and formation energy", "method": {"name": "r²SCAN+rVV10", "program": "dft"}, "notes": ["A learned potential took the relaxation's first steps, and DFT finished it. No distortion of lower symmetry was looked for, except any that an order of spins or orbitals brings, so the crystal may be unstable against one.", "The hull is built from a list of measured and predicted phases of these elements, in the same method. Most of those were relaxed by a learned potential and then loosely by DFT, which in a few left the potential's cell as it was.", "The states at the Fermi level are averaged over about 0.1 eV.", "Our list of phases has no other structure of this formula, so none was compared."], "structure": {"cell": {"a": 5.072, "c": 5.122}, "sites": [["Sr", "1a", 0, 0, 0], ["La", "2e", 0, 0.5, 0.5], ["In", "1c", 0.5, 0.5, 0], ["O", "1b", 0, 0, 0.5]], "relaxed_in": "r²SCAN+rVV10", "before_relaxation": {"source": "a calculated one from the Alexandria database", "space_group": "P4/mmm", "cell": {"a": 5.098, "c": 5.195}, "sites": [["Sr", "1a", 0, 0, 0], ["La", "2e", 0, 0.5, 0.5], ["In", "1c", 0.5, 0.5, 0], ["O", "1b", 0, 0, 0.5]]}}, "values": {"formation_energy_eV_per_atom": -1.561, "energy_above_hull_meV_per_atom": 20, "cohesive_energy_eV_per_atom": 4.74, "band_gap_eV": 0.0, "states_at_fermi_level_per_eV_per_atom": 0.42, "unenhanced_sommerfeld_coefficient_mJ_per_K2_per_mol_of_atoms": 1.0, "density_g_per_cm3": 6.25, "volume_Å3_per_atom": 26.36, "magnetic_order": "none", "dimensions_of_bonding": 3, "is_polar": false, "nearest_neighbours_Å": {"La–O": 2.54, "Sr–O": 2.56, "Sr–In": 3.59}, "neighbours": {"Sr": "2 O at 2.56 Å (180° apart), 4 In at 3.59 Å and 8 La at 3.60 Å", "La": "2 O at 2.54 Å (180° apart), 4 La at 3.59 Å, 4 Sr at 3.60 Å and 4 In at 3.60 Å", "In": "4 Sr at 3.59 Å and 8 La at 3.60 Å [cuboctahedron]", "O": "4 La at 2.54 Å and 2 Sr at 2.56 Å [OLa₄Sr₂ octahedron]"}, "lowest_mixture_of_other_formulas": [{"formula": "La3InO", "space_group": "Pm-3m", "share_of_atoms": 0.667, "formation_energy_eV_per_atom": -1.626, "structure_is_by_analogy": true}, {"formula": "Sr3InO", "space_group": "Pm-3m", "share_of_atoms": 0.333, "formation_energy_eV_per_atom": -1.494, "structure_is_from": "OQMD"}], "energy_above_that_mixture_meV_per_atom": 20}, "notes_on_the_results": {"notes": ["The formation energy is relative to fcc Sr (ferromagnetic in r²SCAN+rVV10, unlike the real metal; the moments lower that metal by about 8 meV per Sr atom), double hcp La, fcc In and O₂ molecules.", "No lower state came from starting with parallel or opposed spins."], "on_the_method": {"known_error": "On compounds with a large volume per atom in our tests, it missed measured formation enthalpies by 0.06 eV per atom and volumes by 1.7% on average. Its competing phases and elements may have used any of our builds. Put on one zero, their energies agreed within 0.13 meV per atom in nine of ten, but about one magnetic run in fifty ended in another state."}}, "run_times": {"relaxation_and_ground_state": ["The learned potential PET-MAD, first guess at the structure, which DFT may not use (5 atoms): 11 s on 4 vCPUs (AMD EPYC).", "r²SCAN+rVV10 single point, 10 runs: from 6 s (5 atoms, 250 k-points, light settings) to 13 s (10 atoms, 128 k-points, spin-polarised, light settings) on 4 vCPUs (AMD EPYC), summing to 97 s.", "r²SCAN+rVV10 single point, 2 runs (10 atoms, spin-polarised, light settings): 6 s (5×5×5 k-mesh) and 8 s (128 k-points) on 16 vCPUs (AMD EPYC).", "r²SCAN+rVV10 relaxation (5 atoms, 288 k-points, 4 steps): 11 s on 4 vCPUs (AMD EPYC).", "r²SCAN+rVV10 single point with band energies (5 atoms, 320 k-points, bands at 168 k-points): 10 s on 4 vCPUs (AMD EPYC).", "Together these used 12 vCPU-minutes."]}}